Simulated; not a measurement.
{"formula": "TaNb4Ir5", "space_group": "P4/mmm", "property": "orbital make-up of the electronic states", "method": {"name": "r²SCAN, with Löwdin's projections of the states", "program": "our DFT code", "known_error": "In our tests on 61 crystals, our DFT code and VASP agreed within 0.05 eV on a centre and 1 point on a share nine times in ten, but another choice of orbitals often changes a share by 10 to 60% of itself, and typically moves a centre by 0.1 eV, or by 0.3 for an early metal's d and 0.7 for a metal's p."}, "notes": ["Our DFT code projects the states on free atoms' orbitals, made orthogonal by Löwdin's method, and our own script averages over energy, so counts and shares are approximate.", "A shell's centre is the mean energy of the middle 80% of its filled states, over all its element's atoms, and its marks are the means around their 10% and 90% points. Its count includes its share of the bonds, so a formally empty shell has one too.", "Energies are from the Fermi level, and states are counted down to −12 eV, or −17 for Ta 5d and Nb 4d. A shell may have gaps between its marks, so its centre is a mean and needn't be a level. Weight in a distant band can pull a mark far out, and the centre too.", "Densities of states are of both spins, and are converged to about 5%, except beside narrow peaks and in dips. Those at the Fermi level are averaged over about 0.1 eV, so beside a steep edge they take in its tail.", "The rest of the states lies in shells that aren't named, such as most elements' outer s, or in no orbital, as between the atoms. Most metals' empty p shells aren't projected on, so their neighbours' counts and shares take in part of that weight.", "These states are calculated without spin–orbit coupling, which would split Ir 5d and Ta 5d."], "structure": {"cell": {"a": 2.865, "c": 19.305}, "sites": [["Ta", "1a", 0, 0, 0], ["Nb", "2g", 0, 0, 0.2], ["Nb", "2g", 0, 0, 0.3999], ["Ir", "1d", 0.5, 0.5, 0.5], ["Ir", "2h", 0.5, 0.5, 0.0984], ["Ir", "2h", 0.5, 0.5, 0.3]], "relaxed_in": "r²SCAN", "starting_structure": "a calculated one from the Alexandria database"}, "values": {"filled_shells": {"Ta 5d": {"electrons_per_atom": 3.9, "centre_eV": -3.05, "lower_mark_eV": -5.8, "upper_mark_eV": -0.4}, "Nb 4d": {"electrons_per_atom": 4.2, "centre_eV": -2.71, "lower_mark_eV": -5.4, "upper_mark_eV": -0.4}, "Ir 5d": {"electrons_per_atom": 7.9, "centre_eV": -3.26, "lower_mark_eV": -5.3, "upper_mark_eV": -1.1}}, "states_at_the_fermi_level_per_eV_per_atom": 0.75, "mean_states_per_eV_per_atom_in_ranges_from_the_fermi_level": {"−1.5 to 0 eV": 0.95, "−0.3 to 0 eV": 0.8, "0 to 0.3 eV": 0.74, "0 to 1.5 eV": 0.53}, "shares_at_the_fermi_level_percent": {"Nb 4d": 49, "Ir 5d": 26, "Ta 5d": 12, "the rest": 13}, "states_at_the_fermi_level_per_eV_per_atom_of_its_element": {"Ta 5d": 0.9, "Nb 4d": 0.91, "Ir 5d": 0.39}}, "ground_state": {"method": "r²SCAN", "program": "our DFT code", "energy_above_hull_meV_per_atom": 13, "magnetic_order": "none"}, "notes_on_the_results": {"notes": ["Within 1.5 eV of the Fermi level the density of states, per eV and atom and averaged over about 0.1 eV, is highest (1.18) at −0.65 eV. Within 1.5 eV of the Fermi level it is lowest (0.34) at +1.15 eV."]}, "run_times": {"this_property": ["Our DFT code, r²SCAN single point with density of states (10 atoms, 432 k-points, 2,116-point k-mesh for the density of states): 21 s on 16 vCPUs (AMD EPYC)."]}}